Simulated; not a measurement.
{"formula": "YVO4", "space_group": "I4_1/a", "property": "point defect", "of": {"defect": "O vacancy"}, "method": {"name": "HSE06 supercell at one k-point, with the atoms held where r²SCAN left them after a search in PBEsol, and corrected for its size", "program": "VASP 6.6.1, with our DFT code for the band gap and the permittivities, and pydefect 0.10.1 for the correction", "known_error": "Seven anion vacancies' levels were 0.5 eV from measured ones on average."}, "notes": ["Charges from +2 to 0 were calculated, in a supercell of 60 atoms whose images lie 9.7 Å apart. There, at one mean-value k-point, away from Γ, VASP relaxed six defect structures with PBEsol, and then, with r²SCAN, the best at each charge that the defect held. A relaxation stops, often at its first step in the second functional, once it is predicted to gain under 4 meV more in the first or 8 meV in the second, and that gain is counted. One that runs out of steps may have up to 50 meV left. The size correction (after Kumagai and Oba) uses a static permittivity of 12.0 to 17.4 by axis.", "In such a compound of V, HSE06's gap may be too wide as well as too narrow, and the levels' depths err with it.", "The remaining notes are on the crystal's structure and ground state.", "A real form can lie above another if it is made at high pressure or temperature. DFT can also misrank two forms, as r²SCAN puts rutile above anatase, and hcp Co above bcc.", "In our tests on thirteen oxides of pentavalent V, the gap in r²SCAN was from 13% narrower than the measured one to 30% wider, and more often wider."], "caution": "Some of these results are doubtful; see the notes after them.", "values": {"host_band_gap_eV": 4.4, "stable_charges": null, "transition_levels": [{"charges": "+2/+1", "above_valence_band_eV": null, "below_conduction_band_eV": null}, {"charges": "+1/0", "above_valence_band_eV": null, "below_conduction_band_eV": null}]}, "structure": {"origin_choice": 2, "cell": {"a": 5.028, "c": 11.203}, "sites": [["Y", "4a", 0, 0.25, 0.125], ["V", "4b", 0, 0.25, 0.625], ["O", "16f", 0.1446, 0.0034, 0.2946]], "relaxed_in": "r²SCAN", "starting_structure": "a calculated one from the Materials Project"}, "ground_state": {"method": "r²SCAN", "program": "our DFT code", "energy_above_hull_meV_per_atom": 24, "magnetic_order": "none"}, "notes_on_the_results": {"notes": ["VASP then ran HSE06 on three of the defect's structures and on the perfect cell, with the atoms held. Those are the states that were stable in r²SCAN or might become so, and the hybrid hasn't tested any other charge. The valence-band top is the perfect cell's highest level, moved by r²SCAN's step from its k-point to the true top, and the gap of 4.4 eV is HSE06's by our DFT code.", "The study in r²SCAN has these doubts. A separate search, for the crystal's doping limits, found this defect lower, with a formation energy at the valence-band top of −1.71 eV at a charge of +1. So which charges are stable isn't settled, nor is any level or energy that this undercuts. The hybrid ran only on its structures, so a level beside a charge of +2, +1 and 0 isn't settled here either.", "As the Fermi level rises through the gap, the defect's charge seems to go from +2 to +1, then 0. (+2/+1) isn't settled, and came out 2.96 eV above the valence-band top and 1.44 eV below the conduction-band bottom. (+1/0) isn't settled, and came out 3.93 eV above the valence-band top and 0.47 eV below the conduction-band bottom. No negative state was found to be stable in the gap.", "Counting from the valence-band top, the study from r²SCAN's energies, in the same gap, has (+2/+1) at 3.09 eV; (+1/0) at 3.78 eV. Not all of that study's levels are settled.", "At a charge of +2, its nearest V (at first 1.72 Å away) moves about 0.9 Å outwards. At a charge of +1, with one unpaired electron and 87% of the atoms' spin on one V, its nearest V (at first 1.72 Å away) moves about 0.1 Å outwards. At a charge of 0, its nearest V (at first 1.72 Å away) moves about 0.05 Å outwards.", "At a charge of 0, HSE06 leaves a force of 0.8 eV/Å, net of any in the perfect cell, on an atom, so that state might gain up to some tenths of an eV by relaxing.", "No run was made at a negative charge, since the search stops where PBEsol shows no level of the defect's own for more electrons, so such a state isn't ruled out.", "The remaining notes are on the crystal's structure and ground state.", "The crystal lies 24 meV per atom above another structure of this formula, a measured one (COD 9009764) in space group I4_1/amd."]}, "run_times": {"this_property": ["Our DFT code, r²SCAN single point (12 atoms, 75 k-points): 4 s on 4 vCPUs (Intel Xeon 6975P-C).", "Our DFT code, HSE06 single point with band energies (12 atoms, 32 k-points, bands at 2 k-points): 19 s on 16 vCPUs (Intel Xeon).", "Our DFT code, r²SCAN single point with band energies (12 atoms, 128 k-points, bands at 4 k-points): 6 s on 4 vCPUs (AMD EPYC).", "Our DFT code, r²SCAN DFPT Γ-point phonons, permittivity and Born charges with their ground state (12 atoms, 75 k-points, further k-points of its own for the field's response): 27 s on 4 vCPUs (Intel Xeon 6975P-C).", "pydefect, finite-size charge corrections, 8 runs: 2 to 3 s each on 4 vCPUs (AMD EPYC), summing to 17 s.", "Its runs, timed or not, include those on the perfect crystal, and the semilocal search for the defect's structures."]}}